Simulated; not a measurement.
{"formula": "RbBaNpO4", "space_group": "I4mm", "property": "magnetic ground state among collinear orders", "method": {"name": "r²SCAN+U (U = 1 eV on Np)", "program": "dft", "known_error": "Our tests don't give its error for the magnetic order of a compound of Np or Pu, and it can choose the wrong order, or give one to a crystal that really has none."}, "notes": ["The moments are spins alone, and a site's is that within a sphere whose radius is about 0.4 of its atom's shortest bond.", "A label such as O1 counts that element's sites, in the structure's order.", "The values with spin–orbit coupling rest on a further run, with no atom moved and the spins started along c. All the others leave it out. A small change in an actinide's spin doesn't show that the coupling matters little.", "The moments on neptunium are the spins alone, without the orbital moment, which opposes the spin and is usually as large or larger. The real moments on neptunium, and their order, may be quite different, or they may vanish.", "With spin–orbit coupling a gap in r²SCAN+U is usually too narrow, so it needn't be nearer the real one than the gap without."], "caution": "Some of these results are doubtful; see the notes after them.", "structure": {"cell": {"a": 4.441, "c": 13.312}, "sites": [["Rb", "2a", 0, 0, 0], ["Ba", "2a", 0, 0, 0.291], ["Np", "2a", 0, 0, 0.6443], ["O", "2a", 0, 0, 0.4935], ["O", "2a", 0, 0, 0.7956], ["O", "4b", 0, 0.5, 0.158]], "relaxed_in": "r²SCAN+U (U = 1 eV on Np)", "starting_structure": "a calculated one from the Alexandria database"}, "values": {"magnetic_order": "antiferromagnetic", "kind_of_order_is_decided_in_this_method": false, "net_moment_μB_per_formula_unit": 0.0, "site_moments_μB": {"Np": [1.75, -1.75], "O1": [0.09, -0.09], "O2": [0.09, -0.09]}, "with_spin_orbit": {"sizes_of_spin_moments_μB": {"Np": 1.64}}, "without_it_on_the_same_k_points": {"sizes_of_spin_moments_μB": {"Np": 1.75}}, "list_of_orders": [{"order": "spins opposed in half of the Np–Np pairs at 4.44 Å, half at 6.28 Å and 2/3 at 7.36 Å", "energy_meV_per_magnetic_atom": -0.5}, {"order": "the ground state's order (spins opposed in all of the Np–Np pairs at 4.44 Å, none at 6.28 Å and half at 7.36 Å)", "energy_meV_per_magnetic_atom": -0.3}, {"order": "spins opposed in all of the Np–Np pairs at 4.44 Å, none at 6.28 Å and 1/3 at 7.36 Å", "energy_meV_per_magnetic_atom": -0.3}, {"order": "spins opposed in all of the Np–Np pairs at 4.44 Å, none at 6.28 Å and 2/3 at 7.36 Å", "energy_meV_per_magnetic_atom": -0.3}, {"order": "parallel spins", "energy_meV_per_magnetic_atom": 0}]}, "ground_state": {"method": "r²SCAN+U", "program": "dft", "energy_above_hull_meV_per_atom": 0}, "notes_on_the_results": {"notes": ["By their coarse meshes of k-points, the list's energies can be several meV off.", "The lowest orders that were compared lie within 1 meV per magnetic atom of each other, so in this method the crystal would order only below about 10 K, if at all, unless other pairs of spins couple more strongly.", "The magnetic order is undecided, since the lowest states are too close to rank with confidence. One of them has a net moment of 2.0 μB per formula unit, and the values are for another. Spins are opposed in all of the Np–Np pairs at 4.44 Å and in none at 6.28 Å. The spins form (111) layers 1.5 Å apart, two up and two down. The pairs that O bridges at over 140° are Np–O–Np at 4.44 Å (171°), all opposed.", "This is the lowest state found from nine collinear starts. The list's distances and energies, per Np, are from rougher runs with fewer k-points, on the structure relaxed from parallel spins. With the two compared states relaxed and with the full k-points, this state lies 0.5 meV per Np below parallel spins. The order that is lowest in the list has no final run to set against this one, so the pattern of the opposed spins is in doubt. The gap depends on the order: in r²SCAN+U and on the same k-points, another state, with a net moment of 2.0 μB per formula unit, has a gap that is 0.61 eV narrower. The list leaves out further states, from −0.1 up.", "An order of the f orbitals strains the crystal by up to 0.3% and shifts atoms by up to 0.04 Å, which is averaged out in the structure that is given.", "The electrons with a U may settle in several states, and this is the lowest that a search found in this cell. The orbitals with a U have less symmetry than the starting structure, and the atoms were free to follow. A run that starts from free atoms' orbitals, with high parallel spins, ends instead in another insulating state. That lies 21 meV per atom above the lowest state that a search of the orbitals finds, with both on a starting guess that a learned potential had relaxed and DFT hadn't."]}}